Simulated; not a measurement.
{"formula": "Rb2KWF6", "space_group": "Fm-3m", "property": "a calculation that gave no result", "of": {"calculation": "magnetocrystalline anisotropy", "settings": {"functional": "r2SCAN", "self-consistent": false}}, "method": {"name": "magnetocrystalline anisotropy, for the crystal as relaxed in r²SCAN+U (U = 3 eV on W)", "program": "dft"}, "notes": ["The remaining notes are on the crystal's structure and ground state.", "The gap in r²SCAN+U may be too narrow, but a U on Mo or W can also open a gap in a crystal that is really a metal.", "The magnetic orders were compared without spin–orbit coupling, which is strong on W, and can change which is lowest.", "r²SCAN+U can choose the wrong magnetic order, or give one to a crystal that really has none."], "caution": "The crystal's structure or ground state is in some doubt; see the notes after the results.", "structure": {"cell": {"a": 9.1}, "sites": [["Rb", "8c", 0.25, 0.25, 0.25], ["K", "4a", 0, 0, 0], ["W", "4b", 0.5, 0.5, 0.5], ["F", "24e", 0.2726, 0, 0]], "relaxed_in": "r²SCAN+U (U = 3 eV on W)", "starting_structure": "a calculated one from the Alexandria database"}, "ground_state": {"method": "r²SCAN+U", "program": "dft", "energy_above_hull_meV_per_atom": 10, "magnetic_order": "ferromagnetic", "kind_of_order_is_decided_in_this_method": false}, "notes_on_the_results": {"notes": ["It gave no orbital moments. In r²SCAN the spin moments within atomic spheres are W 1.47, F 0.05 μB. This calculation leaves out the U, so its moments and gap differ from the ground state's. The net spin moment gives μ₀M = 0.19 T. Without spin–orbit coupling, and on a rough k-mesh, the gap is about 1.5 eV. The crystal and its order are cubic, so to second order in the coupling no direction is favoured. The fourth-order constant that is left isn't calculated. No orbital moments are given, since they come from second variation, which fails for this crystal. The finest k-mesh has 64 points, with a smearing of 0.05 eV.", "The remaining notes are on the crystal's structure and ground state.", "The lowest calculated mixture of competing phases rests on the fitted energy of W, with which that metal's compounds are usually off by 0.1 eV for each of its atoms, and seldom by over 0.3. Alloys and other metal-rich compounds of W are left out in r²SCAN+U, and one of them might lower the mixture.", "The magnetic order is undecided, since the lowest states are too close to rank with confidence.", "The gap depends on the order: in r²SCAN+U and on the same k-points, another state, with opposed spins and no net moment, has a gap that is 0.13 eV wider."]}, "run_times": {"this_calculation": ["r²SCAN single point with force-theorem magnetic anisotropy, stopped by an error (10 atoms, 4×4×4 k-mesh, spin-polarised): 10 s on 16 vCPUs (Intel Xeon).", "r²SCAN single point (10 atoms, 4×4×4 k-mesh, spin-polarised): 14 s on 4 vCPUs (Intel Xeon).", "Together these used 3.6 vCPU-minutes."]}}